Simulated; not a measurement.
{"formula": "C12H11ClN4O", "space_group": "P-1", "property": "effective masses", "method": {"name": "r²SCAN+rVV10 without spin–orbit coupling or phonons, as the bare bands' conductivity masses, averaged over each edge's carriers at 300 K", "program": "The DFT code and BoltzTraP2 26.3.1"}, "notes": ["A carrier's mass is the harmonic mean over directions.", "The distance to the next band is the least at one k-point, among the states within 0.1 eV of the edge.", "A density-of-states mass gives the effective density of states at 300 K, and can lie under the conductivity mass where a band isn't parabolic.", "Values are capped at 50 mₑ. A heavier mass is only rough, and the interpolation's noise can make it far too light.", "Coordinates of k are in the reciprocal axes of the conventional cell.", "The remaining notes are on the crystal's structure and ground state.", "In a crystal of molecules, the gap in r²SCAN+rVV10 was typically 35 to 45% narrower than by G₀W₀ in our tests."], "values": {"electron_mass_mₑ": 12, "electron_masses_by_direction_mₑ": {"at 2° from c": 5.1, "at 22° from b": 29, "at 21° from the normal to the bc plane": "over 50"}, "electron_density_of_states_mass_mₑ": 8.6, "effective_density_of_conduction_states_at_300_K_per_cm3": 6.3e+20, "conduction_bottom_at": "zone-boundary point k = (0.5, 0.5, 0.5)", "distance_to_the_next_conduction_band_eV": 0.24, "hole_mass_mₑ": 9.5, "hole_masses_by_direction_mₑ": {"at 2° from [110]": 4.8, "at 9° from [1−10]": 10, "at 3° from the normal to the ab plane": "over 50"}, "hole_density_of_states_mass_mₑ": 6.8, "effective_density_of_valence_states_at_300_K_per_cm3": 4.4e+20, "valence_top_at": "Γ", "distance_to_the_next_valence_band_eV": 0.01}, "structure": {"cell": {"a": 6.856, "b": 7.725, "c": 10.863, "alpha": 83.12, "beta": 80.72, "gamma": 85.86}, "sites": [["C", "2i", 0.0146, 0.1885, 0.2783], ["C", "2i", 0.0541, 0.2514, 0.3903], ["C", "2i", 0.164, 0.8936, 0.7062], ["C", "2i", 0.1548, 0.5762, 0.2227], ["C", "2i", 0.1692, 0.1821, 0.1693], ["C", "2i", 0.2265, 0.864, 0.4983], ["C", "2i", 0.2249, 0.6987, 0.124], ["C", "2i", 0.2793, 0.3652, 0.5084], ["C", "2i", 0.2873, 0.467, 0.2851], ["C", "2i", 0.4277, 0.7148, 0.0887], ["C", "2i", 0.44, 0.3935, 0.8488], ["C", "2i", 0.4905, 0.4827, 0.249], ["H", "2i", -0.0031, 0.5664, 0.2526], ["H", "2i", 0.1209, 0.7823, 0.0755], ["H", "2i", 0.2093, 0.4837, 0.5455], ["H", "2i", 0.24, 0.2526, 0.5754], ["H", "2i", 0.32, 0.1914, 0.1914], ["H", "2i", 0.2823, 0.3818, 0.8781], ["H", "2i", 0.3143, 0.8471, 0.3126], ["H", "2i", 0.439, 0.3738, 0.493], ["H", "2i", 0.4069, 0.604, 0.7037], ["H", "2i", 0.4738, 0.9559, 0.3867], ["H", "2i", 0.4838, 0.8113, 0.013], ["O", "2i", 0.1466, 0.1621, 0.0631], ["N", "2i", 0.0612, 0.7811, 0.4994], ["N", "2i", 0.2162, 0.3445, 0.389], ["N", "2i", 0.2875, 0.9169, 0.6], ["N", "2i", 0.3459, 0.8948, 0.3892], ["Cl", "2i", 0.2342, 0.9847, 0.8289]], "relaxed_in": "r²SCAN+rVV10", "starting_structure": "a measured one from the Crystallography Open Database"}, "ground_state": {"method": "r²SCAN+rVV10", "program": "dft", "energy_above_hull_meV_per_atom": 256, "magnetic_order": "none"}, "notes_on_the_results": {"notes": ["Electrons, whose edge lies at the zone-boundary point k = (0.5, 0.5, 0.5): 5.09 mₑ at 2° from c, 29.4 at 22° from b and 55 at 21° from the normal to the bc plane, with a harmonic mean of 12.1. Their density-of-states mass, with all bands and valleys, is 8.60 mₑ. At the edge's own wavevector, the next band lies 0.42 eV higher. Among the states within 0.1 eV of the edge, that vertical distance falls to about 0.24 eV.", "Holes, whose edge lies at Γ: 4.83 mₑ at 2° from [110], 10.4 at 9° from [1−10] and 84 at 3° from the normal to the ab plane, with a harmonic mean of 9.53. Their density-of-states mass, with all bands and valleys, is 6.78 mₑ. At the edge's own wavevector, the next band lies 0.15 eV lower. Among the states within 0.1 eV of the edge, that vertical distance falls to about 0.01 eV."], "on_the_method": {"known_error": "We have no test on crystals of molecules or on bands as narrow as its electrons' and holes', whose masses depend strongly on the functional, and whose real carriers often hop as small polarons."}}, "run_times": {"this_property": ["r²SCAN+rVV10 single point with band energies, 4 runs (58 atoms, 18 k-points): from 14 s (bands at 50 k-points) to 56 s (bands at 320 k-points) on 16 vCPUs, summing to 2.2 min.", "BoltzTraP2, band interpolation and Boltzmann transport (58 atoms, 6 bands, 315 irreducible k-points): 3 s on 4 vCPUs (AMD EPYC).", "Together these used 36 vCPU-minutes."]}}